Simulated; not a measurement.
{"formula": "Bi2Te3", "space_group": "C2/m", "property": "point defect", "of": {"defect": "Fe on Bi's site", "site": ["Bi", "4i", 0.2319, 0, 0.6937]}, "method": {"name": "r²SCAN+rVV10 supercell at one k-point, searched from several starting structures in PBEsol, corrected for its size, and set against HSE06's band edges", "program": "VASP 6.6.1, with our DFT code for the band edges and the permittivity, and pydefect 0.10.1 for the correction", "known_error": "Twenty-nine levels of Ti to Cu, nearly all in tetrahedral semiconductors, were 0.2 eV from measured ones on average, but both in gaps of over 3.5 eV were 0.8 too high; formation energies were 0.5 eV off for Schottky and Frenkel pairs, nearly all in halides, and a like calculation of neutral oxygen vacancies was 0.8 eV off."}, "notes": ["Charges from +3 to −3 were calculated, in a supercell of 50 atoms whose images lie 10.2 Å apart. There, at one mean-value k-point, away from Γ, VASP relaxed 34 defect structures with PBEsol, and then, with r²SCAN+rVV10, the best at each charge that the defect held. A relaxation stops, often at its first step in the second functional, once it is predicted to gain under 4 meV more in the first or 8 meV in the second, and that gain is counted. One that runs out of steps may have up to 50 meV left. The size correction (after Kumagai and Oba) uses a static permittivity of 20 to 104 by axis, from our DFT code's perturbation theory with r²SCAN. That functional gives this crystal a direct gap of only 0.52 eV, so the permittivity is a rough one, from a coarse k-mesh that avoids the points of high symmetry. Of two sites it is on the one that is lowest at a charge of −1, by 0.06 eV in PBEsol. Its other charges were started only there, and on another site its levels may differ.", "The remaining notes are on the crystal's structure and ground state.", "Without spin–orbit coupling, the gap in r²SCAN+rVV10 of a compound of Pb, Bi or Po can be far wider than the real one, as it is in PbTe and Bi₂Te₃.", "With spin–orbit coupling a gap in r²SCAN+rVV10 is usually too narrow, so it needn't be nearer the real one than the gap without."], "caution": "Some of these results are doubtful; see the notes after them.", "values": {"stable_charges": null, "transition_levels": null, "formation_energy_with_fermi_level_at_valence_band_top_eV": null, "formation_energy_with_fermi_level_in_mid_gap_eV": null}, "structure": {"cell": {"a": 15.743, "b": 4.322, "c": 10.221, "beta": 94.42}, "sites": [["Bi", "4i", 0.0225, 0, 0.2891], ["Bi", "4i", 0.2319, 0, 0.6937], ["Te", "4i", 0.1737, 0, 0.1364], ["Te", "4i", 0.3641, 0, 0.5049], ["Te", "4i", 0.4288, 0, 0.1387]], "relaxed_in": "r²SCAN+rVV10", "starting_structure": "a calculated one from the Materials Cloud three-dimensional crystals database, as copied in the data set Massive Atomic Diversity"}, "ground_state": {"method": "r²SCAN+rVV10", "program": "our DFT code", "energy_above_hull_meV_per_atom": 66, "magnetic_order": "none"}, "notes_on_the_results": {"notes": ["The band edges are HSE06's, by our DFT code, 0.5 eV apart. Aligned by the mean electrostatic potential, HSE06's valence-band top lies 0.17 eV below r²SCAN+rVV10's, and its conduction-band bottom 0.04 eV above r²SCAN+rVV10's, whose gap is 0.33 eV with the supercell's settings. Spin–orbit coupling is left out, and may narrow that gap by up to about 1 eV. Unless it is said below, a deep level stays put while those edges move, so its depth changes by that edge's shift.", "The defect's levels aren't settled, since at a charge of +3 the whole cell rearranged. Started from the same rearrangement, the perfect supercell gains nothing that matters in PBEsol, so the rearrangement is the defect's own, and reaches too far for this cell.", "The study goes on without counting those runs of the defect, so none of the numbers below is settled. That leaves no calculated state at a charge of +3, though one there may be stable. It may lie far lower, so any formation energy below may be far too high, and any charge beyond those that were calculated is a guess. As the Fermi level rises through the gap, the defect's charge goes from +2 to 0, then −1. (+2/0) isn't settled: at a charge of +1, a further electron may well be held like the one before it, but this method can't show by how much. Whatever that state's energy, the charges +2 and 0 cross 0.32 eV above the valence-band top and 0.21 eV below the conduction-band bottom. The charge of 0 may not be stable at all, since the state at a charge of +1 may lie lower. (0/−1) lies 0.42 eV above the valence-band top and 0.12 eV below the conduction-band bottom.", "At a charge of −1, with four unpaired electrons and 91% of the atoms' spin on one Fe, it has 5 Te at 2.62 to 2.93 Å, where Bi had 5 Te at 2.95 to 3.26 Å, and lies 0.6 Å off the site. At a charge of 0, with five unpaired electrons and 82% of the atoms' spin on one Fe, it has 5 Te at 2.54 to 2.86 Å, where Bi had 5 Te at 2.95 to 3.26 Å, and lies 0.7 Å off the site. At a charge of +2, with five unpaired electrons and 82% of the atoms' spin on one Fe, it has 5 Te at 2.58 to 2.82 Å, where Bi had 5 Te at 2.95 to 3.26 Å, and lies 0.8 Å off the site.", "Formation energy, not settled: 0.69 eV with the Fermi level in mid-gap (0.15 eV at the valence-band top and 0.68 eV at the conduction-band bottom), under the conditions of growth that favour the defect most, with chemical potentials, counted from the elements at 0 K, of −0.27 eV for Fe and −0.49 eV for Bi, in equilibrium with solid Bi₈Te₉ from the Materials Project and solid FeTe₂ from the Materials Project. These energies put the crystal 5 meV per atom above its competing phases of other formulas, which is within the functional's error, so it is taken as level with them, which narrows the chemical potentials' range or fixes them.", "At a charge of +3 at least one starting structure didn't settle, or rearranged the whole cell, and is left out. Where Fe has a partly filled d or f shell, its levels are less sure, since r²SCAN misplaces such a shell.", "These further numbers aren't settled. A state at a charge of +3 isn't counted, since the whole cell rearranged. If it is counted, then by r²SCAN+rVV10's own states, at +3, +2, +1, 0, −1, −2 and −3, (+2/+1) lies 0.03 eV inside the conduction band, and the uncounted state at a charge of +3 misses being stable by 0.86 eV. A carrier in a wide orbital is counted from its band edge there, and moves with it from r²SCAN to HSE06. The energy of so spread a hole depends on the cell. At its one k-point, the perfect crystal's highest filled level lies 0.14 eV below the valence-band top.", "Places off the site weren't searched at a charge of −1, and so small an ion may lie lower at one. Only the nearest neighbours are listed, so longer bonds may be left out.", "The remaining notes are on the crystal's structure and ground state.", "The crystal lies 66 meV per atom above another structure of this formula, a measured one (COD 9012064) in space group R-3m."]}, "run_times": {"this_property": ["Our DFT code, r²SCAN single point, 2 runs (10 atoms): 9 s (36 k-points) and 16 s (120 k-points) on 4 vCPUs (AMD EPYC).", "Our DFT code, r²SCAN single point with band energies, 3 runs (10 atoms, 81 k-points): from 9 s (bands at 47 k-points) to 14 s (bands at 132 k-points) on 16 vCPUs, summing to 35 s.", "Our DFT code, r²SCAN single point with band energies, 2 runs (10 atoms): 14 s (60 k-points, bands at 4 k-points) and 16 s (81 k-points, bands at 20 k-points) on 4 vCPUs (AMD EPYC).", "Our DFT code, HSE06 single point with band energies (10 atoms, 60 k-points, bands at 8 k-points): 5.0 min on 16 vCPUs (Intel Xeon).", "Our DFT code, r²SCAN DFPT permittivity and Born charges with their ground state (10 atoms, 30 k-points): 2.4 min on 16 vCPUs (AMD EPYC).", "Our DFT code, r²SCAN DFPT Γ-point phonons with their ground state (10 atoms, 30 k-points): 7.5 min on 16 vCPUs (AMD EPYC).", "pydefect, finite-size charge corrections, 42 runs: 2 to 4 s each on 4 vCPUs (AMD EPYC), summing to 1.8 min.", "Its runs, timed or not, include those on the perfect crystal, and any on an element, but not those behind its hull of competing phases."]}}